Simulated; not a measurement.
{"formula": "Sc6RuPt5", "space_group": "Cmmm", "property": "optical response and colour of a metal", "method": {"name": "r²SCAN", "program": "dft", "known_error": "In our tests on 21 metals, its reflectance near 633 nm missed the measured one by 4 percentage points in the median, but by 19 to 28 in copper, TiN and AuAl₂, and in an earlier test by 38 in VN."}, "notes": ["The spectrum is that of independent particles, without local fields or spin–orbit coupling. The free electrons' damping isn't calculated, but taken as 0.1 eV. The transitions between bands are smeared by 0.1 eV, and their lifetimes, which would smooth peaks and dips, are left out.", "A reflectance is a flat surface's at normal incidence, and the colour is that of its mirror reflection in daylight. They and ε are means over polarisations. The film is free-standing and has that mean ε, and the sunlight is AM1.5G. The sphere is far smaller than the wavelength, and a value for a range is a mean over photon energy. The dip is the lowest clear local minimum from 390 to 750 nm, and its place is only rough.", "The lowest plasmon is taken as the first energy at which ε₁ rises through zero with an ε₂ under 2, or under 5 if that zero is sharp. The strongest peak of energy loss can lie far higher. Over 8 eV ε₁ often grazes zero, so the plasmon can be many eV wide, and another zero could have counted. Its energy hasn't been tested against measurement."], "values": {"unscreened_plasma_energy_of_free_electrons_eV": 6.01, "least_unscreened_plasma_energy_over_polarisations_eV": 5.36, "polarisation_of_plasmon_and_onset": "along a", "lowest_plasmon_eV": 11.78, "interband_onset_eV": null, "reflectance_percent": {"450 nm": 30, "550 nm": 46, "633 nm": 58, "650 nm": 59}, "permittivity_at_633_nm": {"ε1": -6.0, "ε2": 9.1}, "dip_in_reflectance": {"wavelength_nm": 410, "reflectance_percent": 27}, "interband_ε2": {"0.5 eV": 60, "0.75 eV": 25, "1 eV": 14, "1.25 eV": 9.4, "1.5 eV": 8.5, "2 eV": 8.3, "3 eV": 5.9, "5 eV": 17}, "plasmonic_quality_−ε1/ε2_at_633_nm": 0.66, "colour_CIELAB": {"L*": 74, "a*": 5, "b*": 21, "C*": 21}, "sunlight_absorbed_by_an_opaque_piece_percent": 36, "daylight_through_a_10_nm_film_percent": 48, "width_of_hyperbolic_range_eV": 0.0, "absorption_of_a_small_sphere_in_water_um2_per_um3": {"400 to 700 nm": 27, "700 to 1350 nm": 6.1}, "mean_interband_ε2_from_800_to_2500_nm": 19}, "structure": {"cell": {"a": 4.627, "b": 13.889, "c": 6.51}, "sites": [["Sc", "4k", 0, 0, 0.2482], ["Sc", "8n", 0, 0.3347, 0.2481], ["Ru", "2b", 0.5, 0, 0], ["Pt", "2c", 0.5, 0, 0.5], ["Pt", "4i", 0, 0.1627, 0], ["Pt", "4j", 0, 0.1692, 0.5]], "relaxed_in": "r²SCAN", "starting_structure": "a calculated one from the Alexandria database"}, "ground_state": {"method": "r²SCAN", "program": "dft", "energy_above_hull_meV_per_atom": 20, "magnetic_order": "none"}, "notes_on_the_results": {"notes": ["The free electrons' plasma energy is 6.01 eV (6.4 along a, 6.2 along b and 5.4 along c). The plasmon is given for light polarised along a, where the crystal conducts best. That polarisation's ε₁ first rises through zero at 2.51 eV, but with an ε₂ of 6.1 that is too damped to count as a plasmon. The lowest zero that is sharp, or has little loss, is the plasmon at 11.78 eV.", "Up to 8 eV, the mean ε₂ of the transitions between bands has a local peak of 17 at 5.0 eV. For light polarised along a, the ε₂ of the transitions between bands is already over 1 at 0.3 eV, the lowest energy that is looked at, so no onset is given. A clear window, in which it stays under 1 just above the plasmon, is looked for only where the plasmon lies under 5 eV.", "At 633 nm, depending on the polarisation, it reflects 58% along a, 57% along b and 60% along c, a contrast of 3 points.", "Between 0.5 and 5 eV, a small sphere of it in water absorbs with its most prominent peak at 2.33 eV, where its cross-section for each volume is 34 μm² per μm³ and ε is −1.8 + 6.5i for the polarisation that absorbs most. The sphere's plasmon needs ε₁ near −3.5 and a small ε₂.", "From 2.49 eV to 2.56 eV, ε₁ is negative for one polarisation and positive for another. But to count as hyperbolic it has to be larger in size than ε₂ in both, and no such range is 0.05 eV wide. Within that stretch it comes nearest at 2.52 eV, where ε is 0.11 + 6.1i along a, 0.27 + 6.5i along b and −0.34 + 6.8i along c."]}, "run_times": {"this_property": ["r²SCAN single point with independent-particle optics (12 atoms, 320 k-points, 80-point k-mesh for the optics, 211 bands, k·p interpolation between the k-points): 2.1 min on 4 vCPUs (AMD EPYC)."]}}